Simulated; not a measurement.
{"formula": "Ba2Cu2HfSe5", "space_group": "C2/m", "property": "Seebeck coefficient against doping and temperature", "of": {"carriers": "electrons"}, "method": {"name": "Boltzmann equation at a constant relaxation time, on r²SCAN's bands with spin–orbit coupling and without rVV10", "program": "The DFT code and BoltzTraP2 26.3.1", "known_error": "In our tests on 18 doped crystals with gaps under 1 eV in r²SCAN, it missed 76 measured coefficients by 24 μV/K in the median, and nine in ten by under 100."}, "notes": ["BoltzTraP2 interpolated the bands from 227 k-points that symmetry leaves distinct, and misses further points near the edges by about 1 meV.", "The undoped values hang on the gap, and the coefficient above all on the assumption that electrons and holes have the same relaxation time.", "Each mass is that of one parabolic band with as many electrons and the same conductivity or Seebeck coefficient. Those are of the electrons alone, and count the undoped crystal's own among them.", "While one sign of carrier conducts, the coefficient depends on how the relaxation time changes with energy, and not on its length. The second set of values has scattering in proportion to the density of states, which in doped crystals missed measurements by more, nearly always falling short, and sometimes had the wrong sign.", "Doping only moves the Fermi level in the static crystal's bands, which is crude at 10²¹ per cm³. Phonon drag and polarons are left out, and whether the crystal can be so doped or so heated isn't calculated.", "The remaining notes are on the crystal's structure and ground state.", "r²SCAN+rVV10 puts Cu's and Ag's filled d levels too high, so such a compound's gap is typically 0.6 to 1.1 eV too narrow, and can close."], "caution": "Some of these results are doubtful; see the notes after them.", "structure": {"cell": {"a": 14.04, "b": 4.093, "c": 9.504, "beta": 115.76}, "sites": [["Ba", "4i", 0.1759, 0, 0.7024], ["Cu", "4i", 0.4499, 0, 0.7147], ["Hf", "2a", 0, 0, 0], ["Se", "2d", 0, 0.5, 0.5], ["Se", "4i", 0.1454, 0, 0.2996], ["Se", "4i", 0.3864, 0, 0.0511]], "relaxed_in": "r²SCAN+rVV10", "starting_structure": "a calculated one, made by putting other elements into a structure from the Materials Project or the Crystallography Open Database and relaxing it with the learned potential PET-OMat"}, "values": {"net_doping_per_cm3": [1e+18, 1e+19, 1e+20, 1e+21], "seebeck_coefficient_microvolt_per_K": {"300 K": [-380, -245, -99, -24], "600 K": [-103, -222, -176, -44], "900 K": [-74, -107, -194, -59]}, "seebeck_coefficient_with_scattering_by_density_of_states_microvolt_per_K": {"300 K": [-317, -183, -41, -41], "600 K": [-93, -166, -100, -60], "900 K": [-94, -110, -136, -71]}, "seebeck_coefficient_by_axis_microvolt_per_K": {"best conducting": {"300 K": [-395, -254, -109, -27], "600 K": [-184, -270, -193, -49], "900 K": [-170, -193, -221, -65]}, "second": {"300 K": [-372, -225, -68, 34], "600 K": [-7, -148, -116, 43], "900 K": [106, 68, -92, 39]}, "third": {"300 K": [-261, -241, -88, 32], "600 K": [173, 10, -137, 32], "900 K": [161, 141, -55, 24]}}, "conductivity_over_relaxation_time_1e18_per_ohm_m_s": {"300 K": [0.069, 0.6, 5.2, 32], "600 K": [0.56, 0.78, 4.6, 31], "900 K": [2.0, 2.1, 4.5, 30]}, "conductivity_over_relaxation_time_by_axis_1e18_per_ohm_m_s": {"best conducting": {"300 K": [0.13, 1.2, 11, 91], "600 K": [1.1, 1.6, 11, 88], "900 K": [4.0, 4.4, 11, 84]}, "second": {"300 K": [0.06, 0.52, 3.6, 4.1], "600 K": [0.42, 0.54, 2.6, 4.0], "900 K": [1.4, 1.4, 2.1, 3.8]}, "third": {"300 K": [0.012, 0.095, 0.79, 1.7], "600 K": [0.18, 0.16, 0.62, 1.6], "900 K": [0.57, 0.54, 0.6, 1.4]}}, "undoped_seebeck_coefficient_microvolt_per_K": {"300 K": -92, "600 K": -82, "900 K": -70}, "undoped_seebeck_coefficient_with_scattering_by_density_of_states_microvolt_per_K": {"300 K": -66, "600 K": -80, "900 K": -92}, "undoped_seebeck_coefficient_by_axis_microvolt_per_K": {"best conducting": {"300 K": -134, "600 K": -167, "900 K": -167}, "second": {"300 K": -135, "600 K": 15, "900 K": 110}, "third": {"300 K": 246, "600 K": 188, "900 K": 163}}, "undoped_conductivity_over_relaxation_time_1e18_per_ohm_m_s": {"300 K": 0.029, "600 K": 0.55, "900 K": 2.0}, "undoped_conductivity_over_relaxation_time_by_axis_1e18_per_ohm_m_s": {"best conducting": {"300 K": 0.054, "600 K": 1.1, "900 K": 4.0}, "second": {"300 K": 0.024, "600 K": 0.42, "900 K": 1.4}, "third": {"300 K": 0.0097, "600 K": 0.18, "900 K": 0.58}}, "undoped_carriers_of_each_sign_per_cm3": {"300 K": 2.7e+17, "600 K": 6.7e+18, "900 K": 2.9e+19}, "fermi_level_above_the_conduction_band_bottom_eV": {"300 K": [-0.06, 0.0, 0.1, 0.34], "600 K": [-0.09, -0.06, 0.07, 0.34], "900 K": [-0.09, -0.07, 0.03, 0.34]}, "conductivity_mass_in_electron_masses": {"300 K": [0.46, 0.47, 0.54, 0.88], "600 K": [0.55, 0.56, 0.61, 0.91], "900 K": [0.66, 0.66, 0.69, 0.95]}, "seebeck_mass_in_electron_masses": {"300 K": [0.65, 0.66, 0.76, 0.79], "600 K": [0.78, 0.78, 0.85, 0.73], "900 K": [0.84, 0.84, 0.86, 0.67]}, "highest_power_factor_over_relaxation_time_1e10_W_per_m_K2_s": {"300 K": 5.4, "600 K": 16, "900 K": 23}, "doping_at_that_power_factor_per_cm3": {"300 K": 3e+20, "600 K": 2e+20, "900 K": 3e+20}, "seebeck_coefficient_at_that_power_factor_microvolt_per_K": {"300 K": -64, "600 K": -127, "900 K": -147}, "with_a_coefficient_of_at_least_100_microvolt_per_K": {"highest_power_factor_over_relaxation_time_1e10_W_per_m_K2_s": {"300 K": 5.1}, "doping_at_that_power_factor_per_cm3": {"300 K": 1e+20}, "seebeck_coefficient_at_that_power_factor_microvolt_per_K": {"300 K": -100}}, "gap_of_these_bands_eV": 0.2}, "ground_state": {"method": "r²SCAN+rVV10", "program": "dft", "energy_above_hull_meV_per_atom": 0, "magnetic_order": "none"}, "notes_on_the_results": {"notes": ["The undoped crystal's own electrons and holes change the coefficient by 10 μV/K or more up to 10¹⁸ per cm³ at 300 K, up to 10¹⁹ at 600 K and up to 10²⁰ at 900 K, and the second set's often at heavier doping and lower temperature too. Those values hang on the gap, and on giving electrons and holes the same relaxation time. r²SCAN usually makes a gap too narrow. HSE06 gives these bands a gap of 0.67 eV.", "The bands have a gap of 0.20 eV, against a gap of 0.23 eV without spin–orbit coupling.", "Within 0.3 eV of their bottom, the conduction bands have minima at the zone-boundary point k = (1, 0, 0) (one valley). Here k is in the reciprocal axes of the conventional cell. Valleys with a barrier of under 15 meV between them count as one.", "The values without an axis are for grains of all orientations side by side. In so low a symmetry the axes are the conductivity's principal ones, which are found anew at each doping and temperature. It can conduct under 5% as well along the second and along the third as it does at best, so the coefficient there is of little use, and a few carriers of the other sign can set it.", "The highest power factor is sought among the dopings of 10¹⁷ to 10²¹ per cm³ that give the coefficient the carriers' own sign, and leave the Fermi level within 0.5 eV of the gap. At 300 K its coefficient is under 100 μV/K in size, so the carriers' own conduction of heat would leave a poor thermoelectric."]}, "run_times": {"this_property": ["r²SCAN single point, 2 runs (10 atoms): 14 s (48 k-points) and 39 s (189 k-points) on 4 vCPUs (AMD EPYC).", "r²SCAN single point with band energies (10 atoms, 108 k-points, bands at 141 k-points): 28 s on 16 vCPUs (AMD EPYC).", "r²SCAN single point with band energies (10 atoms, 108 k-points, bands at 10 k-points): 16 s on 4 vCPUs (AMD EPYC).", "r²SCAN+SOC single point with band energies, 3 runs (10 atoms, 96 k-points): from 36 s (bands at 55 k-points) to 44 s (bands at 97 k-points) on 16 vCPUs (AMD EPYC), summing to 2.0 min.", "BoltzTraP2, band interpolation and Boltzmann transport (10 atoms, 6 bands, 227 irreducible k-points): 7 s on 4 vCPUs (AMD EPYC).", "BoltzTraP2, band interpolation and search for valleys (10 atoms, 6 bands, 227 irreducible k-points): 5 s on 4 vCPUs (AMD EPYC).", "Together these used 45 vCPU-minutes."]}}